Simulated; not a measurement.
{"material": "ZrO2 with Ge on 6.25% of the cation sites, as a (001) film at +2% biaxial strain", "wanted": "its permittivity, stiffness and piezoelectric constants", "series": ["Fluorite oxides with 2 Ge on cation sites, in a cell of 32 formula units, as a (001) film at +2% strain: the host changes", "ZrO2 with 2 X on cation sites, in a cell of 32 formula units, as a (001) film at +2% strain: the element X changes", "ZrO2 with 2 Ge on cation sites, in a cell of 32 formula units, as a (001) film: the strain changes", "ZrO2 with n Ge on cation sites, in a cell of 32 formula units, as a (001) film at +2% strain: the number n changes"], "method": "Plane-wave PAW DFT in our DFT code, at 0 K, in a neutral periodic cell of 32 formula units, Zr30Ge2O64, with a smooth cutoff centred at 570 eV (510 in HSE06). Structures were searched with the learned potential PET-MAD, and relaxed on the forces of r²SCAN+rVV10. The cations are in one fixed quasi-random arrangement. The search for the tetragonal phase leans against forms in which Hf and Zr lose their eighth bond, so such a form can lie lower. The film is a bulk cell with no surfaces, whose plane is held at this strain from the same composition's stress-free polar phase (positive is tensile). It can stretch and shear out of that plane. The other phases are clamped to that plane, each in the lowest of the orientations that fit it best. One that wasn't found may last in an orientation that fits less well. Values in r²SCAN, PBEsol and LDA are each relaxed again in that functional, on its own lattice. Gaps are between the last filled and the first empty level on four k-points that include Γ, after a search for lower electronic states, and HSE06's are on the r²SCAN+rVV10 structures. Optical permittivities and Born charges are by perturbation theory, on k-points that our DFT code refines. The ions' harmonic response, the stiffness and the Berry phases are by finite differences on the k-point (¼, ¼, ¼).", "definitions": "Permittivities are relative and at fixed strain, stiffnesses are at fixed field, and piezoelectric constants are the proper ones. All are those of one domain, with no part from moving walls, hopping defects or a change of phase. Axes 1, 2 and 3 are x, y and z, which lie along or near each cell's a, b and c. In the polar phase a is the long axis, and c points along the polarisation as counted from the fluorite structure. The tetragonal phase has a cell like the fluorite's, and its fourfold axis is that of its largest shift, which is usually a. d33f is along the normal of the film, with the plane across it clamped. A mean is a third of the trace. Stiffnesses are the slopes of the stress in the strained state, and C13 is that of σ3. The effective polar frequency is that at which one vibration with all the Born charges' strength would give the ions' part of the permittivity. The shifts are means along axis 3, for a field or a strain along it, and linearity is tested only there. Coordinations are Hoppe's effective ones.", "known_errors": ["Mean errors of r²SCAN+rVV10 against measurements at room temperature, with marks that were set beforehand: monoclinic and polar fluorites' static permittivity, 17% on 4 values (mark 25%); bulk yttria-stabilised zirconia's static permittivity, 21% on 4 values (mark 20%) and 44% on 1 change with doping, which misses; doped tetragonal and cubic films' static permittivity, 41% on 6 values (mark 25%), which misses; yttria-stabilised zirconia's optical permittivity, 9% on 1 value (mark 10%).", "For HfO2 and its alloys alone, the sizes were off by these amounts: static permittivity −31 to +145% (8 values).", "For ZrO2 and its alloys alone, the sizes were off by these amounts: static permittivity −11 to +27% (6 values); optical permittivity +9% (1 value).", "Laboratories differ by up to about half on these permittivities. Stiffnesses, piezoelectric constants, strained films and uncompensated vacancies weren't checked against measurements.", "Against denser k-meshes, in one or two doped cells, the semilocal permittivities, stiffnesses and e33 moved by 0.2% at most, and the shears' e by under 2%, but the one k-point splits tetragonal HfO2's two equal principal values by up to 6%.", "In 16 polar cells VASP, along our DFT code's patterns of shifts, differed on average by 2.9% in the ions' part of ε33, 3.7% in e33 and 0.6% in C33.", "In 3 doped hafnias, the standard deviation between two or three quasi-random arrangements was 0 to 2% in the monoclinic phase's mean static permittivity, 1 to 5% in the polar one's, 18 to 39% in the tetragonal one's and 7 to 43% in e33.", "In 5 doped zirconias, the standard deviation between two or three quasi-random arrangements was 0 to 1% in the monoclinic phase's mean static permittivity, 1 to 10% in the polar one's, 2 to 7% in the tetragonal one's and 3 to 32% in e33."], "doubts": ["Some of these results are doubtful; see the notes after them."], "phases": {"polar orthorhombic (Pca2₁)": {"mean_static_permittivity": {"r²SCAN+rVV10": 29.4, "PBEsol": 30.7, "LDA": 28.2}, "static_permittivity_normal_to_the_film": {"r²SCAN+rVV10": 32.6, "PBEsol": 33.1, "LDA": 30.5}, "static_permittivity_11_22_33": {"r²SCAN+rVV10": [21.0, 34.6, 32.6], "PBEsol": [22.4, 36.5, 33.1], "LDA": [21.5, 32.7, 30.5]}, "mean_optical_permittivity": {"r²SCAN+rVV10": 4.97, "PBEsol": 5.44, "LDA": 5.43}, "e33_C_per_m2": {"r²SCAN+rVV10": -2.29, "PBEsol": -2.19, "LDA": -2.31}, "e31_C_per_m2": {"r²SCAN+rVV10": -2.93, "PBEsol": -2.88, "LDA": -2.37}, "e32_C_per_m2": {"r²SCAN+rVV10": -2.0, "PBEsol": -1.99, "LDA": -1.97}, "e15_C_per_m2": {"r²SCAN+rVV10": -0.54, "PBEsol": -0.56, "LDA": -0.45}, "e24_C_per_m2": {"r²SCAN+rVV10": 0.79, "PBEsol": 0.81, "LDA": 0.87}, "d33f_pm_per_V": {"r²SCAN+rVV10": -6.88, "PBEsol": -7.0, "LDA": -6.82}, "C11_C22_C33_GPa": {"r²SCAN+rVV10": [207, 347, 344], "PBEsol": [206, 335, 332], "LDA": [262, 355, 346]}, "C23_C13_C12_GPa": {"r²SCAN+rVV10": [120, 65, 67], "PBEsol": [118, 69, 68], "LDA": [126, 93, 89]}, "C44_C55_C66_GPa": {"r²SCAN+rVV10": [74, 32, 71], "PBEsol": [71, 30, 70], "LDA": [76, 49, 84]}, "gap_eV": {"r²SCAN+rVV10": 4.37, "PBEsol": 3.74, "LDA": 3.75, "HSE06": 5.5}, "lattice_constants_A": {"r²SCAN+rVV10": [5.402, 5.143, 5.012], "PBEsol": [5.385, 5.133, 4.999], "LDA": [5.333, 5.098, 4.955]}, "no_value": {"r²SCAN": "It relaxed to a structure nearer to the monoclinic phase. It ended 0.17 Å rms from the pure monoclinic phase, with 0 atoms over 0.7 Å from its sites, and 24% of the way to the Pbcn phase."}, "what_explains_them_in_r²SCAN+rVV10": {"angles_deg": [90.6, 89.7, 90.0], "volume_per_cation_site_A3": 34.81, "density_g_per_cm3": 5.823, "by_element": {"Ge": {"coordination": 5.2, "bond_A": 1.901, "bader_charge_e": 2.51, "mean_born_charge_e": 4.43, "shift_against_O_pm_per_MV_per_cm": 0.73, "shift_against_O_pm_per_percent_of_strain": -0.22}, "Zr": {"coordination": 6.2, "bond_A": 2.138, "bader_charge_e": 2.69, "mean_born_charge_e": 5.36, "shift_against_O_pm_per_MV_per_cm": 1.26, "shift_against_O_pm_per_percent_of_strain": -1.61}, "O": {"coordination": 3.1, "bond_A": 2.118, "bader_charge_e": -1.34, "mean_born_charge_e": -2.65}}, "mean_stress_in_the_plane_GPa": 6.9, "anions'_mean_polar_shift_A": 0.202, "effective_polar_frequency_per_cm": 272, "ions'_part_of_the_permittivity_33": {"linear": 27.6, "between fields of ±1 MV/cm": 27.7}, "with_the_ions_clamped": {"e33_C_per_m2": 0.51, "C33_GPa": 411}, "ions'_part_of_e33_C_per_m2": {"linear": -2.79, "between strains of ±0.5%": -2.8}}}, "tetragonal (P4₂/nmc)": {"orientation": "It has its fourfold axis in the film's plane.", "mean_static_permittivity": {"r²SCAN+rVV10": 23.9, "r²SCAN": 22.3, "PBEsol": 23.1, "LDA": 23.6}, "static_permittivity_normal_to_the_film": {"r²SCAN+rVV10": 27.5, "r²SCAN": 25.6, "PBEsol": 26.4, "LDA": 26.7}, "static_permittivity's_principal_values": {"r²SCAN+rVV10": [17.8, 26.3, 27.6], "r²SCAN": [17.1, 24.2, 25.7], "PBEsol": [18.4, 24.5, 26.4], "LDA": [18.9, 25.2, 26.9]}, "mean_optical_permittivity": {"r²SCAN+rVV10": 4.89, "r²SCAN": 4.84, "PBEsol": 5.29, "LDA": 5.31}, "gap_eV": {"r²SCAN+rVV10": 4.57, "r²SCAN": 4.54, "PBEsol": 3.98, "LDA": 4.03, "HSE06": 5.72}, "lattice_constants_A": {"r²SCAN+rVV10": [5.402, 5.143, 5.041], "r²SCAN": [5.425, 5.154, 5.068], "PBEsol": [5.385, 5.133, 5.046], "LDA": [5.333, 5.098, 4.992]}, "share_of_Hf_and_Zr_with_eight_bonds_of_those_that_vacancies_allow": {"r²SCAN+rVV10": 0.07, "r²SCAN": 0.0, "PBEsol": 0.0, "LDA": 0.1}, "what_explains_them_in_r²SCAN+rVV10": {"angles_deg": [90.0, 84.7, 90.0], "volume_per_cation_site_A3": 34.86, "density_g_per_cm3": 5.814, "by_element": {"Ge": {"coordination": 4.0, "bond_A": 1.79, "bader_charge_e": 2.5, "mean_born_charge_e": 3.99, "shift_against_O_pm_per_MV_per_cm": 0.6}, "Zr": {"coordination": 6.2, "bond_A": 2.134, "bader_charge_e": 2.69, "mean_born_charge_e": 5.29, "shift_against_O_pm_per_MV_per_cm": 0.97}, "O": {"coordination": 2.9, "bond_A": 2.1, "bader_charge_e": -1.34, "mean_born_charge_e": -2.6}}, "mean_stress_in_the_plane_GPa": 5.0, "anions'_mean_tetragonal_shift_along_a_b_c_A": [0.38, 0.0, 0.04], "effective_polar_frequency_per_cm": 302, "ions'_part_of_the_permittivity_33": {"linear": 22.5, "between fields of ±1 MV/cm": 22.6}}}, "monoclinic (P2₁/c)": {"orientation": "It has its long axis (when stress-free) in the film's plane and its twofold axis in the film's plane.", "mean_static_permittivity": {"r²SCAN+rVV10": 20.1, "r²SCAN": 20.1, "PBEsol": 20.7, "LDA": 19.5}, "static_permittivity_normal_to_the_film": {"r²SCAN+rVV10": 22.4, "r²SCAN": 22.3, "PBEsol": 23.2, "LDA": 21.9}, "static_permittivity's_principal_values": {"r²SCAN+rVV10": [17.3, 20.6, 22.4], "r²SCAN": [17.2, 20.7, 22.4], "PBEsol": [17.8, 21.1, 23.2], "LDA": [16.7, 19.9, 21.9]}, "mean_optical_permittivity": {"r²SCAN+rVV10": 4.82, "r²SCAN": 4.8, "PBEsol": 5.26, "LDA": 5.24}, "gap_eV": {"r²SCAN+rVV10": 4.12, "r²SCAN": 4.16, "PBEsol": 3.47, "LDA": 3.46, "HSE06": 5.22}, "lattice_constants_A": {"r²SCAN+rVV10": [5.402, 5.143, 5.116], "r²SCAN": [5.425, 5.154, 5.13], "PBEsol": [5.385, 5.133, 5.111], "LDA": [5.333, 5.098, 5.073]}, "what_explains_them_in_r²SCAN+rVV10": {"angles_deg": [90.0, 98.8, 90.0], "volume_per_cation_site_A3": 35.11, "density_g_per_cm3": 5.772, "by_element": {"Ge": {"coordination": 5.3, "bond_A": 1.911, "bader_charge_e": 2.51, "mean_born_charge_e": 4.44, "shift_against_O_pm_per_MV_per_cm": 0.7}, "Zr": {"coordination": 6.5, "bond_A": 2.133, "bader_charge_e": 2.68, "mean_born_charge_e": 5.28, "shift_against_O_pm_per_MV_per_cm": 0.69}, "O": {"coordination": 3.2, "bond_A": 2.117, "bader_charge_e": -1.34, "mean_born_charge_e": -2.61}}, "mean_stress_in_the_plane_GPa": 1.5, "effective_polar_frequency_per_cm": 340, "ions'_part_of_the_permittivity_33": {"linear": 17.4, "between fields of ±1 MV/cm": 17.5}}}}, "changes": {"from": "ZrO2 with Ge on 6.25% of the cation sites, as a (001) film at 0% biaxial strain", "the polar phase's static permittivity normal to the film": {"r²SCAN+rVV10": 1.5, "PBEsol": 1.7, "LDA": 1.3, "methods_agree_on_the_sign": "yes"}, "the polar phase's e33, in C/m²": {"r²SCAN+rVV10": -0.41, "PBEsol": -0.43, "LDA": -0.36, "methods_agree_on_the_sign": "yes"}, "the polar phase's d33 with its plane clamped, in pm/V": {"r²SCAN+rVV10": -1.92, "PBEsol": -2.19, "LDA": -1.69, "methods_agree_on_the_sign": "yes"}, "the tetragonal phase's static permittivity normal to the film, with its fourfold axis in the film's plane": {"r²SCAN+rVV10": -21.2, "r²SCAN": -19.1, "PBEsol": -25.2, "LDA": -20.4, "methods_agree_on_the_sign": "yes", "note": "In at least one method the other case's tetragonal cell is far from its pure phase."}}, "r²SCAN+rVV10_structure_of_the_polar_phase": {"cell_A": [[10.803, 0.0, 0.0], [0.0, 10.286, 0.0], [0.058, -0.104, 10.023]], "fractional_positions": {"Ge": "0.9743 0.0111 0.9953; 0.7778 0.5025 0.7362", "Zr": "0.9836 0.9926 0.5001; 0.0097 0.7668 0.7616; 0.0196 0.7617 0.2468; 0.9771 0.4953 0.9950; 0.9924 0.4989 0.4981; 0.0139 0.2526 0.7432; 0.0137 0.2541 0.2482; 0.7616 0.9900 0.7529; 0.7698 0.9968 0.2420; 0.7300 0.7385 0.9853; 0.7370 0.7587 0.4979; 0.7684 0.4923 0.2559; 0.7296 0.2618 0.9982; 0.7418 0.2620 0.5089; 0.4920 0.9929 0.9988; 0.4891 0.9922 0.5026; 0.5058 0.7483 0.7458; 0.5198 0.7545 0.2504; 0.4777 0.4873 0.0052; 0.4840 0.4975 0.5007; 0.5103 0.2547 0.7500; 0.5207 0.2568 0.2587; 0.2639 0.9950 0.7564; 0.2729 0.9913 0.2519; 0.2383 0.7508 0.0024; 0.2328 0.7591 0.5052; 0.2577 0.4947 0.7519; 0.2618 0.4876 0.2540; 0.2339 0.2490 0.0013; 0.2391 0.2530 0.4986", "O": "0.8506 0.8577 0.8756; 0.8888 0.8600 0.6238; 0.8596 0.8601 0.3684; 0.9263 0.8935 0.1237; 0.9183 0.6009 0.8245; 0.8158 0.5931 0.5811; 0.9305 0.5986 0.3317; 0.8212 0.6012 0.0866; 0.8297 0.3841 0.8688; 0.8984 0.3688 0.6266; 0.8640 0.3593 0.3751; 0.8907 0.3585 0.1189; 0.9305 0.0960 0.8389; 0.8271 0.1038 0.5921; 0.9312 0.0978 0.3334; 0.8241 0.0993 0.0711; 0.6020 0.8726 0.8721; 0.6412 0.8930 0.6231; 0.6115 0.8908 0.3732; 0.6600 0.8770 0.1211; 0.6761 0.6266 0.8174; 0.5676 0.6612 0.5706; 0.6806 0.6523 0.3291; 0.5678 0.6493 0.0744; 0.5824 0.3621 0.8974; 0.6575 0.3958 0.6505; 0.6138 0.3894 0.3904; 0.6416 0.3895 0.1363; 0.6740 0.1429 0.8349; 0.5751 0.1597 0.5768; 0.6873 0.1565 0.3322; 0.5762 0.1461 0.0908; 0.3521 0.8610 0.8786; 0.3899 0.8628 0.6291; 0.3624 0.8580 0.3794; 0.4097 0.8648 0.1277; 0.4211 0.5962 0.8340; 0.3210 0.6009 0.5839; 0.4308 0.5919 0.3262; 0.3152 0.5909 0.0835; 0.3421 0.3646 0.8791; 0.3952 0.3661 0.6296; 0.3615 0.3611 0.3801; 0.3909 0.3529 0.1305; 0.4285 0.0954 0.8312; 0.3238 0.0966 0.5822; 0.4333 0.0968 0.3336; 0.3219 0.0901 0.0758; 0.0927 0.9030 0.9011; 0.1384 0.8900 0.6398; 0.1104 0.8894 0.3858; 0.1697 0.8610 0.1490; 0.1701 0.6588 0.8298; 0.0684 0.6572 0.5857; 0.1775 0.6478 0.3380; 0.0667 0.6493 0.0773; 0.0935 0.3882 0.8716; 0.1458 0.3872 0.6231; 0.1105 0.3864 0.3743; 0.1406 0.3796 0.1250; 0.1794 0.1590 0.8226; 0.0737 0.1525 0.5751; 0.1826 0.1544 0.3239; 0.0682 0.1370 0.0746"}}, "notes_on_the_results": {"doubts": ["The polar phase's softest strain has a modulus of 28 GPa in r²SCAN+rVV10, 27 GPa in PBEsol and 45 GPa in LDA, so the constants d that involve it are uncertain.", "In every method the tetragonal cell has distorted with the cell's own period, and only 0 to 10% of the Hf and Zr that could have eight bonds keep them. That can halve its permittivity."]}, "run_times": ["one phase's search with PET-MAD, and its r²SCAN+rVV10 relaxations in our DFT code, 3 runs (96 atoms): 198 to 278 s each on 4 vCPUs (AMD EPYC).", "one phase's search with PET-MAD, and its r²SCAN+rVV10 relaxations in our DFT code, 3 runs (96 atoms): 180 to 266 s each on 8 vCPUs (AMD EPYC).", "one phase's r²SCAN+rVV10 relaxations in our DFT code as a clamped film, with starts and steps from PET-MAD, 3 runs (96 atoms): 254 to 627 s each on 8 vCPUs (AMD EPYC).", "r²SCAN+rVV10 relaxations and responses to fields and strains, for 3 phases, in our DFT code (96 atoms): 3,348 s on 16 vCPUs (AMD EPYC).", "the phases relaxed again in r²SCAN, in our DFT code, with steps from PET-MAD (96 atoms): 556 s on 8 vCPUs (AMD EPYC).", "r²SCAN relaxations and responses to fields and strains, for 2 phases, in our DFT code (96 atoms): 917 s on 16 vCPUs (Intel Xeon).", "the phases relaxed again in PBEsol, in our DFT code, with steps from PET-MAD (96 atoms): 194 s on 8 vCPUs (AMD EPYC).", "PBEsol relaxations and responses to fields and strains, for 3 phases, in our DFT code (96 atoms): 954 s on 16 vCPUs (AMD EPYC).", "the phases relaxed again in LDA, in our DFT code, with steps from PET-MAD (96 atoms): 281 s on 8 vCPUs (AMD EPYC).", "LDA relaxations and responses to fields and strains, for 3 phases, in our DFT code (96 atoms): 1,108 s on 16 vCPUs (AMD EPYC).", "HSE06 single points in our DFT code, with a search for lower electronic states (96 atoms): 23 s on one H200."]}